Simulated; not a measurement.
{"formula": "RbCeS2", "space_group": "R-3m", "property": "infrared spectrum", "method": {"name": "r²SCAN+rVV10, from the harmonic vibrations at Γ and the Born charges, with those charges from Berry phases, and with the electronic permittivity in HSE06", "program": "our DFT code", "known_error": "In our tests of r²SCAN on 200 measured infrared and Raman lines of 41 crystals, half of the frequencies were within 1.6% and nine in ten within 7%, soft ones worst, but no intensity was compared with a measurement; none of those tests was on a magnet."}, "notes": ["In our tests HSE06's electronic permittivity was 5% below the measured one in MnO, and 7 to 25% below PBEsol+U's in four oxides.", "By symmetry, the optical modes are A1g + Eg, seen in Raman spectra alone; and 2A2u + 2Eu, seen in infrared spectra alone.", "Only a few kinds of bond are examined in naming a mode's motion, so it may also stretch others.", "The lines are at their harmonic, transverse frequencies. Stability away from Γ wasn't calculated. Intensities are areas, averaged over directions and for a mole of the formula as it's written. A relative one has the largest as 100, and is null where symmetry forbids the line. Brackets give the direction of the field that is absorbed. Only the main shares of the kinetic energy are given.", "The remaining notes are on the crystal's structure and ground state.", "r²SCAN leaves the 4f electron of trivalent Ce at the Fermi level, which can make an insulator a metal. A partly filled 4f shell has several states in r²SCAN, and a calculation can end in one that is up to 0.1 eV per atom above the lowest.", "r²SCAN+rVV10 can choose the wrong magnetic order, or give one to a crystal that really has none."], "caution": "The crystal's structure or ground state is in some doubt; see the notes after the results.", "values": {"infrared_active_lines": 4, "strongest_line_cm-1": 174, "its_intensity_km_per_mol": 1149, "total_intensity_km_per_mol": 1410, "highest_polar_longitudinal_frequency_cm-1": 290, "lines": [{"frequency_cm-1": 74, "symmetry": "Eu (⊥ c)", "relative_intensity": 0, "raman_active": false, "kinetic_energy": "Rb 69%, Ce 29%"}, {"frequency_cm-1": 120, "symmetry": "A2u (∥ c)", "relative_intensity": 5, "raman_active": false, "kinetic_energy": "Rb 70%, Ce 19%"}, {"frequency_cm-1": 174, "symmetry": "Eu (⊥ c)", "relative_intensity": 100, "raman_active": false, "kinetic_energy": "S 75%, Ce 23%", "motion": "stretches Ce–S"}, {"frequency_cm-1": 194, "symmetry": "Eg", "relative_intensity": null, "raman_active": true, "kinetic_energy": "S 100%", "motion": "stretches Ce–S"}, {"frequency_cm-1": 224, "symmetry": "A2u (∥ c)", "relative_intensity": 18, "raman_active": false, "kinetic_energy": "S 67%, Ce 33%", "motion": "stretches Ce–S"}, {"frequency_cm-1": 249, "symmetry": "A1g", "relative_intensity": null, "raman_active": true, "kinetic_energy": "S 100%"}]}, "structure": {"cell": {"a": 4.243, "c": 22.773}, "sites": [["Rb", "3a", 0, 0, 0], ["Ce", "3b", 0, 0, 0.5], ["S", "6c", 0, 0, 0.2331]], "relaxed_in": "r²SCAN+rVV10", "starting_structure": "a measured one from the Crystallography Open Database"}, "ground_state": {"method": "r²SCAN+rVV10", "program": "our DFT code", "energy_above_hull_meV_per_atom": 0, "magnetic_order": "ferromagnetic", "kind_of_order_is_decided_in_this_method": false}, "repeats": [{"of": "the infrared spectrum", "report": ["Where the record gives no value, any figure that this repeat has for it isn't a value either.", "The force constants were calculated again, by displacements in VASP with r²SCAN+rVV10, on the first calculation's structure, with no atom relaxed again. The highest mode lies at 250 cm⁻¹. The line at 174 cm⁻¹ moves to 175. The strengths weren't repeated, so the choice of the strongest line is the first calculation's. In r²SCAN+rVV10 the least direct gap is only 0.82 eV, and under 1 eV VASP's response needs more k-points than we give it time for.", "A value that rests on strengths which weren't repeated (here the strength of the strongest infrared line; the strength per volume of all the infrared lines; the share of the strongest infrared line in the strength of all) isn't checked by this."]}], "notes_on_the_results": {"notes": ["The Born charges, as means over directions and each element's atoms, are 1.26 for Rb, 3.51 for Ce and −2.39 for S. A line's dipole needn't follow from the mean Born charges, since their principal values run from 1.03 to 1.72 for Rb, from 1.92 to 4.31 for Ce and from −2.67 to −1.82 for S.", "The remaining notes are on the crystal's structure and ground state.", "The magnetic order is undecided, since the lowest states are too close to rank with confidence.", "The gap depends on the order: in r²SCAN+rVV10 and on the same k-points, another state, with opposed spins and no net moment, has a gap that is 0.07 eV wider.", "Beside the open 4f shell of trivalent Ce, the gap in r²SCAN+rVV10 usually opens at the 4f levels, and one of this size was typically a third of HSE06's in our tests."]}, "run_times": {"this_property": ["Our DFT code, r²SCAN+rVV10 finite-difference Γ-point phonons with their ground state (4 atoms, 242 k-points, spin-polarised): 1.7 min on 16 vCPUs (AMD EPYC).", "Our DFT code, r²SCAN+rVV10 single point with Berry-phase polarisation (4 atoms, 9×9×9 k-mesh, spin-polarised): 52 s on 4 vCPUs (AMD EPYC).", "Our DFT code, r²SCAN+rVV10 single point with Berry-phase polarisation, 4 runs (4 atoms, 9×9×9 k-mesh, spin-polarised): 36 to 50 s each on 16 vCPUs (AMD EPYC), summing to 3.0 min.", "Our DFT code, HSE06 single point (4 atoms, 64 k-points, spin-polarised): 28 s on 16 vCPUs (AMD EPYC).", "Our DFT code, HSE06 DFPT permittivity and Born charges with their ground state (4 atoms, 64 k-points, 256-point k-mesh for the field's response in a reduced basis, 1,152-point k-mesh for the sum of the electric susceptibility, 3×3×3 k-mesh for the exact exchange in that response, spin-polarised): 18 min on 32 vCPUs (AMD EPYC).", "Together these used 11 vCPU-hours."]}}